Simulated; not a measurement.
{"formula": "TlTaCl6", "space_group": "C2/c", "property": "orbital make-up of the electronic states", "method": {"name": "r²SCAN+rVV10, with Löwdin's projections of the states", "program": "our DFT code", "known_error": "In our tests on 61 crystals, our DFT code and VASP agreed within 0.05 eV on a centre and 1 point on a share nine times in ten, but another choice of orbitals often changes a share by 10 to 60% of itself, and typically moves a centre by 0.1 eV, or by 0.3 for an early metal's d and 0.7 for a metal's p."}, "notes": ["Our DFT code projects the states on free atoms' orbitals, made orthogonal by Löwdin's method, and our own script averages over energy, so counts and shares are approximate.", "A shell's centre is the mean energy of the middle 80% of its filled states, over all its element's atoms, and its marks are the means around their 10% and 90% points. Its count includes its share of the bonds, so a formally empty shell has one too.", "Energies are from the valence-band top, and states are counted down to −17 eV. A shell may have gaps between its marks, so its centre is a mean and needn't be a level. Weight in a distant band can pull a mark far out, and the centre too.", "The shares of the highest filled and the lowest empty state are means over any states that are degenerate with them. Those within 0.3 eV can differ, since a flatter band nearby can outweigh that state.", "The rest of the states lies in shells that aren't named, such as most elements' outer s, or in no orbital, as between the atoms. Most metals' empty p shells aren't projected on, so their neighbours' counts and shares take in part of that weight.", "These states are calculated without spin–orbit coupling, which would split Ta 5d and Tl 6p.", "The remaining notes are on the crystal's structure and ground state.", "The gap of a halide in r²SCAN+rVV10 is typically 25 to 35% too narrow, by our tests."], "values": {"filled_shells": {"Tl 6s": {"electrons_per_atom": 2.0, "centre_eV": -2.55, "lower_mark_eV": -4.1, "upper_mark_eV": -0.4}, "Tl 6p": {"electrons_per_atom": 0.7, "centre_eV": null, "lower_mark_eV": null, "upper_mark_eV": -0.8}, "Ta 5d": {"electrons_per_atom": 3.2, "centre_eV": null, "lower_mark_eV": null, "upper_mark_eV": -1.8}, "Cl 3p": {"electrons_per_atom": 5.3, "centre_eV": -1.58, "lower_mark_eV": -3.5, "upper_mark_eV": -0.2}}, "shares_within_0.3_eV_of_the_valence_band_top_percent": {"Cl 3p": 96, "Tl 6s": 3, "Ta 5d": 1}, "shares_within_0.3_eV_of_the_conduction_band_bottom_percent": {"Ta 5d": 69, "Cl 3p": 21, "Tl 6p": 6, "the rest": 3}, "shares_of_the_highest_filled_state_percent": {"Cl 3p": 97, "Tl 6s": 2}, "shares_of_the_lowest_empty_state_percent": {"Ta 5d": 72, "Cl 3p": 15, "Tl 6p": 11, "the rest": 3}}, "structure": {"cell": {"a": 11.708, "b": 6.103, "c": 11.786, "beta": 101.19}, "sites": [["Tl", "4e", 0, 0.0849, 0.25], ["Ta", "4c", 0.25, 0.25, 0], ["Cl", "8f", 0.0768, 0.4017, 0.8936], ["Cl", "8f", 0.1454, 0.0654, 0.5332], ["Cl", "8f", 0.2121, 0.4091, 0.171]], "relaxed_in": "r²SCAN+rVV10", "starting_structure": "a calculated one from the Materials Project"}, "ground_state": {"method": "r²SCAN+rVV10", "program": "our DFT code", "energy_above_hull_meV_per_atom": 0, "magnetic_order": "none"}, "notes_on_the_results": {"notes": ["Part of Tl 6p lies far down, among the s bands, which pull its lower mark down to −14.2 eV, and can pull its centre too, which comes out at −5.23 eV, so neither is given as a value.", "Part of Ta 5d lies far down, among the s bands, which pull its lower mark down to −12.1 eV, and can pull its centre too, which comes out at −3.70 eV, so neither is given as a value."]}, "run_times": {"this_property": ["Our DFT code, r²SCAN+rVV10 single point with density of states (16 atoms, 75 k-points, 605-point k-mesh for the density of states): 97 s on 16 vCPUs (Intel Xeon)."]}}